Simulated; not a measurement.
{"formula": "AgHfF5", "space_group": "Immm", "property": "lattice thermal conductivity", "of": {"temperature_K": 300}, "method": {"name": "harmonic phonons by finite displacements in r²SCAN", "program": "Our DFT code for the forces and phonopy 4.13 for the interpolation, with our own scripts for the force constants and sums", "known_error": "In our tests of r²SCAN, 11 of 136 crystals with a measured structure had an imaginary mode, and in 7 crystals whose lowest mode was at 20i to 73i cm⁻¹, VASP's lay within 9 cm⁻¹ of it."}, "notes": ["The values leave out spin–orbit coupling.", "The remaining notes are on the crystal's structure and ground state.", "r²SCAN puts Cu's and Ag's filled d levels too high, so such a compound's gap is typically 1 to 2 eV too narrow, and can close."], "caution": "Some of these results are doubtful; see the notes after them.", "values": {"conductivity_W_per_m_K": null}, "structure": {"cell": {"a": 4.124, "b": 6.981, "c": 8.601}, "sites": [["Ag", "2a", 0, 0, 0], ["Hf", "2c", 0.5, 0.5, 0], ["F", "2d", 0.5, 0, 0.5], ["F", "4h", 0, 0.284, 0.5], ["F", "4i", 0, 0, 0.2711]], "relaxed_in": "r²SCAN", "starting_structure": "a calculated one from the Alexandria database"}, "ground_state": {"method": "r²SCAN", "program": "our DFT code", "energy_above_hull_meV_per_atom": 86, "magnetic_order": "none"}, "notes_on_the_results": {"notes": ["No conductivity was calculated, since the Boltzmann equation needs every phonon to be real.", "There are imaginary modes at 4 of the 12 wavevectors that were calculated. The lowest calculated mode is 19i cm⁻¹ at Γ. It has 100% of its kinetic energy on F. F moves furthest. So the crystal would probably distort at 0 K, unless zero-point motion prevents it. Heat can make such a structure stable, which harmonic phonons can't show."]}, "run_times": {"this_property": ["Our DFT code, r²SCAN single point, 11 runs (7 atoms, 192 k-points): 12 to 31 s each on 4 vCPUs (AMD EPYC), summing to 4.8 min.", "Our DFT code, r²SCAN single point, 68 runs: from 10 s (14 atoms, 96 k-points) to 32 s (28 atoms, 48 k-points) on 16 vCPUs, summing to 24 min.", "Our DFT code, r²SCAN DFPT permittivity and Born charges with their ground state (7 atoms, 80 k-points, further k-points of its own for the field's response): 18 s on 4 vCPUs (AMD EPYC).", "phonopy, phonon spectrum and thermal properties from given force constants (7 atoms): 3 s on 4 vCPUs (AMD EPYC).", "phonopy, phonon density of states from given force constants (7 atoms): 2 s on 4 vCPUs (AMD EPYC).", "Together these used 6.8 vCPU-hours."]}}